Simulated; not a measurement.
{"formula": "Sr6PN", "space_group": "C2/m", "property": "one free layer's structure and bands, and the energy to peel it off the crystal", "method": {"name": "r²SCAN+rVV10", "program": "dft", "known_error": "In our tests its exfoliation energies lay within the wide scatter of measurements for three crystals and 35% under the one measurement for a fourth, and of gapless layers only graphene has been compared, whose work function it put 0.3 eV too low."}, "notes": ["The layer's values leave out spin–orbit coupling.", "The layer was relaxed with about 14 Å of vacuum between its images, keeping its symmetry, and wasn't tested for distortions or unstable vibrations. Its cell is converged to about 0.3% by its stress, with any steps made between relaxations in fixed cells.", "The space group and the ground state are the bulk crystal's, as are the sizes of the errors in the later notes, though their warnings about the method hold for the layer too."], "caution": "Some of these results are doubtful; see the notes after them.", "structure": {"free_layer": {"layer_group_in_its_standard_setting": "p112/m", "cell": {"a": 6.817, "b": 7.162, "gamma": 105.69}, "columns": ["element", "x", "y", "height_Å"], "atoms": [["Sr", 0.252, 0.2951, -1.849], ["Sr", 0.748, 0.7049, -1.849], ["Sr", 0.2832, 0.7461, 0.0], ["Sr", 0.7168, 0.2539, 0.0], ["Sr", 0.252, 0.2951, 1.849], ["Sr", 0.748, 0.7049, 1.849], ["P", 0.0, 0.0, 0.0], ["N", 0.5, 0.5, 0.0]], "relaxed_in": "r²SCAN+rVV10"}, "bulk_crystal": {"cell": {"a": 7.193, "b": 12.968, "c": 6.976, "beta": 107.56}, "sites": [["Sr", "4i", 0.2587, 0, 0.7231], ["Sr", "8j", 0.2136, 0.3553, 0.7388], ["P", "2a", 0, 0, 0], ["N", "2d", 0, 0.5, 0.5]], "relaxed_in": "r²SCAN+rVV10", "starting_structure": "a calculated one from the Alexandria database"}}, "values": {"exfoliation_energy_meV_per_Å2": 55.1, "exfoliation_energy_meV_per_atom": 330, "layer_band_gap_eV": 0.0, "layer_states_at_fermi_level_per_eV_per_atom": 1.07, "layer_work_function_eV": 2.84, "layer_magnetic_order": "none", "layer_thickness_between_outermost_nuclei_Å": 3.7, "layer_strain_when_freed_percent": {"least": -2.8, "greatest": 1.1}, "layer_spacing_in_the_crystal_Å": 6.48, "shortest_contact_between_layers_Å": 4.46}, "ground_state": {"method": "r²SCAN+rVV10", "program": "dft", "energy_above_hull_meV_per_atom": 93, "magnetic_order": "none", "kind_of_order_is_decided_in_this_method": false}, "notes_on_the_results": {"notes": ["Those differ slightly, which adds to the error of any difference between the runs, and can by itself fail a check.", "The shortest contact between the crystal's layers is Sr–Sr, which may be partly a chemical bond, unlike those in the van der Waals crystals of our tests.", "The remaining notes are on the crystal's structure and ground state.", "A rougher run with a net moment of 1 μB held in the primitive cell lay 7.0 meV per atom lower, so a state with moments probably lies lower."]}, "run_times": {"this_property": ["r²SCAN+rVV10 single point, 5 runs (8 atoms, 640 k-points): 22 to 31 s each on 16 vCPUs (AMD EPYC), summing to 2.3 min.", "r²SCAN+rVV10 single point, 2 runs (8 atoms, 64 k-points, cell with vacuum): 19 to 23 s each on 16 vCPUs (AMD EPYC).", "r²SCAN+rVV10 relaxation in a fixed cell, 7 runs (8 atoms, 64 k-points, cell with vacuum): from 66 s (3 steps) to 1.8 min (5 steps) on 16 vCPUs (AMD EPYC), summing to 10 min.", "r²SCAN+rVV10 single point with band energies (8 atoms, 64 k-points, bands at 128 k-points, cell with vacuum): 39 s on 16 vCPUs (AMD EPYC).", "Together these used 3.7 vCPU-hours."]}}